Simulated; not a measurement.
{"formula": "Cu3F8", "space_group": "P2_1/c", "property": "band gap and magnetic moments under pressure", "method": {"name": "r²SCAN, from cells of slightly less and more volume with the shape and atoms relaxed, at 0 K", "program": "dft", "known_error": "In our tests of r²SCAN on nine mostly stiff crystals without moments, the gap's dE/d ln V was on average 1.0 eV from the measured one and its dE/dP 7 meV per GPa, though a soft crystal's error per GPa can be many times that, and those tests say nothing of a magnet's slopes."}, "notes": ["The remaining notes are on the crystal's structure and ground state.", "r²SCAN can choose the wrong magnetic order, or give one to a crystal that really has none."], "caution": "Some of these results are doubtful; see the notes after them.", "values": {"gap_slope_with_pressure_meV_per_GPa": -77.0, "gap_slope_with_log_volume_eV": 2.32, "least_direct_gap_slope_with_log_volume_eV": 0.84, "log_moment_slope_with_log_volume": 0.09, "hydrostatic_bulk_modulus_GPa": 30.2}, "structure": {"cell": {"a": 5.009, "b": 11.228, "c": 5.084, "beta": 115.96}, "sites": [["Cu", "2a", 0, 0, 0], ["Cu", "4e", 0.373, 0.1853, 0.6144], ["F", "4e", -0.1009, 0.5783, 0.1497], ["F", "4e", 0.1599, 0.1843, 0.851], ["F", "4e", 0.405, 0.6975, 0.1051], ["F", "4e", 0.6205, 0.0642, 0.8473]], "relaxed_in": "r²SCAN", "starting_structure": "a guess, made by putting other elements into another crystal's structure, and relaxing or resizing it with learned potentials"}, "ground_state": {"method": "r²SCAN", "program": "dft", "energy_above_hull_meV_per_atom": 20, "band_gap_eV": 0.63, "magnetic_order": "ferrimagnetic"}, "notes_on_the_results": {"notes": ["With 2% less and more volume (steps of 0.02 in ln V), and the shape and atoms relaxed, in the same magnetic order, the pressure changes by +0.66 and −0.55 GPa, which is a bulk modulus of 30.2 GPa. Each 1% of volume changes a by 1.04%, b by 0.23% and c by −0.05%, and the angles too.", "The r²SCAN gap changes by −47 meV when squeezed and by +46 meV when stretched, so dE/d ln V is 2.32 eV and dE/dP is −77.0 meV per GPa.", "The least direct gap changes by −19 meV when squeezed and by +15 meV when stretched, so its dE/d ln V is 0.84 eV and its dE/dP is −27.7 meV per GPa.", "The integral of the spin density's size, which is 0.41 μB per atom, changes by −0.16% when squeezed and by +0.21% when stretched, so d ln m/d ln V is 0.09. The net moment doesn't change.", "A slope of under 1 eV in the volume is within the method's error, so even its sign is unsure.", "The remaining notes are on the crystal's structure and ground state.", "The crystal's relaxation moved far from the starting structure.", "Without a U, the gap in r²SCAN of a compound with moments on an open d shell can be several times too narrow."]}, "run_times": {"this_property": ["r²SCAN relaxation in a fixed cell, 7 runs (22 atoms, 168 k-points, spin-polarised): from 38 s (1 step) to 74 s (5 steps) on 16 vCPUs (AMD EPYC), summing to 6.7 min.", "r²SCAN single point with band energies, 3 runs (22 atoms, 168 k-points, spin-polarised): from 27 s (bands at 52 k-points) to 38 s (bands at 62 k-points) on 16 vCPUs (AMD EPYC), summing to 94 s.", "Together these used 2.2 vCPU-hours."]}}